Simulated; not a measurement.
{"formula": "AgHgPuO5", "space_group": "C2/c", "property": "magnetic ground state among collinear orders", "method": {"name": "r²SCAN", "program": "dft", "known_error": "On compounds of Ce, Yb and the actinides in our tests, it told rightly whether a magnet has a net moment or is an antiferromagnet in 29 of 41, and gave moments to 30 of 43 that have no magnetic order."}, "notes": ["The moments are spins alone, and a site's is that within a sphere whose radius is about 0.4 of its atom's shortest bond.", "A label such as O2 counts that element's sites, in the structure's order.", "The values with spin–orbit coupling rest on a further run, with no atom moved and the spins started along c. All the others leave it out. A small change in an actinide's spin doesn't show that the coupling matters little.", "A partly filled 5f shell has several states in r²SCAN, and a calculation can end in one that is up to 0.1 eV per atom above the lowest, with another gap and another ranking of the magnetic orders.", "The moments on plutonium are the spins alone, without the orbital moment, which opposes the spin and is usually as large or larger. The real moments on plutonium, and their order, may be quite different, or they may vanish.", "r²SCAN puts the filled 5f levels of plutonium too high and the empty ones too low, so the real gap may be much wider than r²SCAN's, as it was by 1.5 to 2 eV in our tests of three dioxides.", "With spin–orbit coupling a gap in r²SCAN is usually too narrow, so it needn't be nearer the real one than the gap without."], "caution": "Some of these results are doubtful; see the notes after them.", "structure": {"cell": {"a": 7.241, "b": 10.729, "c": 7.386, "beta": 111.59}, "sites": [["Ag", "4e", 0, -0.0039, 0.25], ["Hg", "4e", 0, 0.4357, 0.25], ["Pu", "4c", 0.25, 0.25, 0], ["O", "4e", 0, 0.7099, 0.25], ["O", "8f", 0.0924, 0.1666, 0.0983], ["O", "8f", 0.1928, 0.4276, 0.113]], "relaxed_in": "r²SCAN", "starting_structure": "a calculated one from the Alexandria database"}, "values": {"magnetic_order": "antiferromagnetic", "kind_of_order_is_decided_in_this_method": true, "net_moment_μB_per_formula_unit": 0.0, "site_moments_μB": {"Pu": [1.03, -1.03], "O2": [0.05, -0.05], "O3": [0.05, -0.05]}, "with_spin_orbit": {"sizes_of_spin_moments_μB": {"Pu": 0.95}}, "without_it_on_the_same_k_points": {"sizes_of_spin_moments_μB": {"Pu": 1.03}}, "list_of_orders": [{"order": "the ground state's order (spins opposed in all of the Pu–Pu pairs at 4.11 Å, all at 6.05 Å, all at 6.47 Å and none at 6.51 Å)", "energy_meV_per_magnetic_atom": -7.4}, {"order": "spins opposed in all of the Pu–Pu pairs at 4.11 Å, all at 6.05 Å, none at 6.47 Å and all at 6.51 Å", "energy_meV_per_magnetic_atom": -7.2}, {"order": "spins opposed in all of the Pu–Pu pairs at 4.11 Å, none at 6.05 Å, half at 6.47 Å and half at 6.51 Å", "energy_meV_per_magnetic_atom": -6.8}, {"order": "spins opposed in half of the Pu–Pu pairs at 4.11 Å, half at 6.05 Å, all at 6.47 Å and half at 6.51 Å", "energy_meV_per_magnetic_atom": -3.9}, {"order": "parallel spins", "energy_meV_per_magnetic_atom": 0}]}, "ground_state": {"method": "r²SCAN", "program": "dft", "energy_above_hull_meV_per_atom": 62}, "notes_on_the_results": {"notes": ["By their coarse meshes of k-points, the list's energies can be several meV off.", "Spins are opposed in all of the Pu–Pu pairs at 4.11 Å. The spins form alternating (100) layers, 3.4 Å apart. The pairs that O bridges at over 140° are Pu–O–Pu at 4.11 Å (156°), all opposed.", "This is the lowest state found from nine collinear starts. The list's distances and energies, per Pu, are from rougher runs with fewer k-points, on the structure relaxed from parallel spins. With the full k-points, and relaxed only where that promised a gain, this state lies 7.4 meV per Pu below parallel spins. Relaxing this order promised next to no gain, so its structure is the one to which the parallel start relaxed. The list leaves out further states, from −3.4 up.", "The ground state's band edges weren't searched for again with spin–orbit coupling, so its gap with that may be too wide."]}}